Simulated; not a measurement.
{"formula": "Li3NbO4", "space_group": "I-43m", "property": "point defect", "of": {"defect": "Mg on Li's site"}, "method": {"name": "HSE06 supercell at one k-point, with the atoms relaxed from where r²SCAN left them after a search in PBEsol, and corrected for its size, with r²SCAN's changes of energy in a larger supercell of 256 atoms", "program": "VASP 6.6.1, with our DFT code for the band gap and the permittivities, and pydefect 0.10.1 for the correction", "known_error": "Twenty donors' levels were 0.13 eV from measured ones on average, but the eight deeper than 0.1 eV were 0.3 off and the worst 1.2; those tests had no larger supercell and no relaxation in the hybrid."}, "notes": ["Only the nearest neighbours are listed, so longer bonds may be left out.", "The remaining notes are on the crystal's structure and ground state.", "In a wide-gap oxide of Ti, V, Nb, Ta, Mo or W, the gap in r²SCAN is typically 0 to 15% below the measured edge of absorption, by our tests."], "caution": "Some of these results are doubtful; see the notes after them.", "values": {"host_band_gap_eV": 5.64, "stable_charges": [1, 0, -1], "further_charges_may_be_stable": true, "transition_levels": [{"charges": "+1/0", "above_valence_band_eV": 4.64, "below_conduction_band_eV": 1.0}, {"charges": "0/-1", "above_valence_band_eV": 4.83, "below_conduction_band_eV": 0.81}], "capture_of_a_carrier": {"charge_before": 0, "captures": "hole", "zero_phonon_line_eV": 4.64, "relaxation_energy_eV": 1.13, "mean_phonon_energy_meV": 78, "huang_rhys_factor": 14.5, "classical_barrier_to_nonradiative_capture_eV": 2.73, "emission_peak_if_radiative_eV": 3.51, "emission_width_at_300_K_eV": 0.73}}, "structure": {"cell": {"a": 8.397}, "sites": [["Li", "24g", 0.1211, 0.1211, 0.3937], ["Nb", "8c", 0.3594, 0.3594, 0.3594], ["O", "8c", 0.1134, 0.1134, 0.1134], ["O", "24g", 0.123, 0.123, 0.6372]], "relaxed_in": "r²SCAN", "starting_structure": "a measured one from the Crystallography Open Database"}, "ground_state": {"method": "r²SCAN", "program": "our DFT code", "energy_above_hull_meV_per_atom": 0, "magnetic_order": "none"}, "notes_on_the_results": {"notes": ["Charges from +1 to −1 were calculated, in a supercell of 128 atoms whose images lie 11.9 Å apart. There, at one mean-value k-point, away from Γ, VASP relaxed 19 defect structures with PBEsol, and then, with r²SCAN, the best at each charge that the defect held. A relaxation stops, often at its first step in the second functional, once it is predicted to gain under 4 meV more in the first or 8 meV in the second, and that gain is counted. One that runs out of steps may have up to 50 meV left. The size correction (after Kumagai and Oba) uses a static permittivity of 17.3.", "VASP then relaxed the perfect cell and four of the defect's structures in HSE06, on the same lattice. The perfect cell's atoms moved by up to 0.02 Å, which gained 0.21 eV, and the defect's structures were given the same moves beforehand. The valence-band top is the perfect cell's highest level, moved by r²SCAN's step from its k-point to the true top. The gap of 5.64 eV is HSE06's by our DFT code on r²SCAN's structure, plus the 0.13 eV by which relaxing widened it at the cell's k-point.", "With r²SCAN, VASP also relaxed the states that are stable or nearly so in a larger supercell, of 256 atoms whose images lie 14.5 Å apart, and corrected them likewise. That changed their energies by +0.02 eV at +1 and 0.00 eV at 0. HSE06 wasn't run in that cell, and its energies at those charges are given the same changes.", "As the Fermi level rises through the gap, the defect's charge goes from +1 to 0, then −1. (+1/0) lies 4.64 eV above the valence-band top and 1.00 eV below the conduction-band bottom. (0/−1) lies 4.83 eV above the valence-band top and 0.81 eV below the conduction-band bottom.", "Counting from the valence-band top, the study from r²SCAN's energies, in HSE06's gap of 5.51 eV on r²SCAN's structure, has (+1/0) at 4.31 eV. That study's energy at a charge of 0 isn't plain r²SCAN's, whose self-interaction tends to spread a carrier. The trapped electron's energy is taken from its orbital, as calculated in the same structure without that carrier.", "At a charge of +1, it has 6 O at 2.03 to 2.23 Å, where Li had 6 O at 2.05 to 2.37 Å. At a charge of 0, with one unpaired electron and 74% of the atoms' spin on one Nb, it has 6 O at 2.04 to 2.23 Å, where Li had 6 O at 2.05 to 2.37 Å. At a charge of −1, it has 6 O at 2.03 to 2.22 Å, where Li had 6 O at 2.05 to 2.37 Å.", "The defect's own relaxation in HSE06 gained 0.00 eV at +1, 0.01 eV at 0 and 0.02 eV at −1. With self-interaction taken out, the study in r²SCAN traps an electron 1.20 eV from the conduction-band bottom, at a charge of 0. Methods can differ by half an eV or more on such a carrier, even on one structure.", "At a charge of 0 the defect can capture a hole from the valence-band top, which frees 4.64 eV. The atoms then move, by 1.6 amu^½ Å in mass-weighted distance, and give 1.13 eV to phonons, so the emission peaks at 3.51 eV. Of that relaxation, 0.34 eV is the correction for the cell's size, mostly for the ions' polarisation beyond it. The motion and its forces are only those within the cell. By the forces that set off that motion, the phonons' mean energy is 78 meV, and so the Huang–Rhys factor is 14. That makes the band 0.70 eV wide at half its height in the cold, and 0.73 eV at 300 K. The two states' parabolas cross 2.7 eV up, which is the classical barrier to capture without light. Any error in HSE06's gap passes into these energies. Stiff modes rule the phonons' mean energy, so the Huang–Rhys factor is a lower bound. In our one test, HSE06 put the emission of C in GaN 0.6 eV too low.", "No starting structure put a second electron into the first one's distortion, so a state with two may lie lower than any here, which would deepen its level or add one.", "The charge 0 is stable by only 0.10 eV, which is within this method's error, so it may not be stable at all. In such a compound of Nb, HSE06's gap may be too wide as well as too narrow, and the levels' depths err with it."]}, "run_times": {"this_property": ["Our DFT code, r²SCAN single point (32 atoms, 32 k-points): 11 s on 4 vCPUs (AMD EPYC).", "Our DFT code, HSE06 single point with band energies (32 atoms, 3×3×3 k-mesh, bands at 3 k-points): 59 s on 16 vCPUs (AMD EPYC).", "Our DFT code, r²SCAN single point with band energies (32 atoms, 4×4×4 k-mesh, bands at 4 k-points): 7 s on 4 vCPUs (AMD EPYC).", "Our DFT code, r²SCAN DFPT Γ-point phonons, permittivity and Born charges with their ground state (32 atoms, 32 k-points, further k-points of its own for the field's response): 29 s on 16 vCPUs (AMD EPYC).", "pydefect, finite-size charge corrections, 32 runs: 2 to 4 s each on 4 vCPUs (AMD EPYC), summing to 84 s.", "Its runs, timed or not, include those on the perfect crystal, and the semilocal search for the defect's structures."]}}